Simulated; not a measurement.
{"formula": "Rb5N2I4", "space_group": "P2/m", "property": "magnetic ground state among collinear orders", "method": {"name": "r²SCAN+rVV10", "program": "dft", "known_error": "On insulators without a U in our tests, it told rightly whether a magnet has a net moment or is an antiferromagnet in 124 of 135, missed measured ordered moments by 0.4 μB on average, and gave an order to 9 of 22 that really have none. Its competing phases and elements may have used any of our builds. Put on one zero, their energies agreed within 0.13 meV per atom in nine of ten, but about one magnetic run in fifty ended in another state."}, "notes": ["The moments are spins alone, and a site's is that within a sphere whose radius is about 0.4 of its atom's shortest bond.", "The values with spin–orbit coupling rest on a further run, with no atom moved and the spins started along c. All the others leave it out."], "caution": "Some of these results are doubtful; see the notes after them.", "values": {"magnetic_order": "ferromagnetic", "kind_of_order_is_decided_in_this_method": false, "net_moment_μB_per_formula_unit": 1.0, "magnetisation_T": 0.028, "site_moments_μB": {"N": 0.15}, "with_spin_orbit": {"net_spin_moment_μB_per_formula_unit": 1.0}, "without_it_on_the_same_k_points": {"net_spin_moment_μB_per_formula_unit": 1.0}, "list_of_orders": [{"order": "parallel spins", "energy_meV_per_magnetic_atom": 0}, {"order": "no moments", "energy_meV_per_magnetic_atom": 195}]}, "structure": {"cell": {"a": 9.519, "b": 4.46, "c": 9.88, "beta": 91.85}, "sites": [["Rb", "1a", 0, 0, 0], ["Rb", "2m", 0.2042, 0, 0.4077], ["Rb", "2m", 0.3917, 0, 0.8241], ["N", "2m", 0.4824, 0, 0.5561], ["I", "2n", 0.1076, 0.5, 0.7005], ["I", "2n", 0.3009, 0.5, 0.1178]], "relaxed_in": "r²SCAN+rVV10", "starting_structure": "a calculated one from the Alexandria database"}, "ground_state": {"method": "r²SCAN+rVV10", "program": "dft", "energy_above_hull_meV_per_atom": 24}, "notes_on_the_results": {"notes": ["By their coarse meshes of k-points, the list's energies can be several meV off.", "The magnetic order is undecided, since a rougher run with opposed spins, which are slight within the atomic spheres, ended near or below parallel spins and wasn't followed up. The values are for the lowest of the other states.", "No state is clearly lower than this one, of those found from seven collinear starts. The list's distances and energies, per N, are from rougher runs with fewer k-points, on the structure relaxed from parallel spins. With the two compared states relaxed and with the full k-points, the best other state lies 193 meV per N higher. Most of the moment lies outside the spheres of the atoms that count as magnetic, so these energies aren't couplings between those atoms' spins. In the list, the state at +195 is a metal. One rougher run, whose opposed spins are slight within the atomic spheres, ended 0.1 meV per N below parallel spins, and isn't counted among the other states. So parallel spins may lead by less or not at all.", "Where a spin is spread over several atoms, as here, the gap in r²SCAN+rVV10 was typically about half of HSE06's in our tests."]}}